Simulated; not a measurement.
{"formula": "MnFe2F6", "space_group": "P4_2/mnm", "property": "phonon spectrum", "method": {"name": "harmonic phonons by finite displacements in r²SCAN+U", "program": "The DFT code for the forces and phonopy 4.13 for the interpolation, with our own scripts for the force constants and sums", "known_error": "In our tests of r²SCAN on magnetic insulators, mostly with a U, the highest optical frequency at Γ, without any longitudinal shift, was typically 1% from the measured one and at worst 35% (17 crystals), and the entropy, which lacks the spins' part, up to 22% too low (4)."}, "notes": ["The force constants are from frozen waves at 6 distinct wavevectors, on a superlattice that is at least 9 Å across.", "The LO–TO splitting is from Born charges and ε∞ found by perturbation theory with PBEsol+U, on the crystal as relaxed in PBEsol+U, with a U of 3.5 eV on Fe and 3.9 eV on Mn, so the longitudinal modes and the highest frequency are less sure than the rest.", "The optical frequencies at Γ are without the shift of the longitudinal modes.", "On a superlattice under 10 Å across the displacements may be off by 5% or more, since it has few of the long waves on which they rest.", "The sums over the modes are given whether or not the crystal survives to each temperature, and leave out anharmonicity, thermal expansion and the spins' part.", "An instability between the calculated wavevectors could be missed, as could a weak one to a uniform strain.", "The Debye temperature is that of a Debye spectrum with the same mean frequency, and can lie far from the usual one, which rests on the sound waves.", "The dispersion's lines are in the reciprocal axes of the conventional cell, and run from Γ up to the wave that doubles the primitive cell. A point with * is interpolated, which is least sure for the lowest branches, and can make a real mode imaginary. At ζ = 0 the longitudinal modes have their shift for that direction. On a superlattice under 10 Å across, a low mode with * can be off by half or more, as one was in our test of HfVGe.", "The remaining notes are on the crystal's structure and ground state.", "In our tests on five chlorides and bromides, the gap in r²SCAN with a U was up to 1.5 eV too narrow. We have tested no fluoride, whose gap may be several eV too narrow.", "r²SCAN+U can choose the wrong magnetic order, or give one to a crystal that really has none."], "values": {"has_imaginary_modes": false, "highest_frequency_cm-1": 518, "optical_frequencies_at_gamma_cm-1": [59, 89, 89, 98, 98, 116, 120, 130, 132, 132, 157, 157, 165, 165, 187, 188, 196, 201, 204, 204, 208, 208, 214, 230, 250, 250, 250, 264, 264, 283, 283, 295, 297, 297, 329, 340, 340, 346, 357, 365, 386, 386, 388, 388, 397, 397, 444, 449, 466, 468, 494], "highest_longitudinal_frequency_at_gamma_cm-1": 518, "frequencies_at_zone_boundary_cm-1": {"Z": [46, 46, 48, 48, 79, 79, 106, 106, 119, 119, 145, 145, 157, 157, 160, 160, 162, 162, 169, 169, 170, 170, 208, 208, 244, 244, 244, 244, 259, 259, 262, 262, 273, 273, 301, 301, 336, 336, 346, 346, 352, 352, 384, 384, 392, 392, 395, 395, 445, 445, 466, 466, 486, 486], "M": [64, 64, 76, 76, 95, 95, 96, 96, 127, 127, 132, 132, 141, 141, 142, 142, 144, 144, 162, 162, 209, 209, 220, 220, 237, 237, 243, 243, 253, 253, 294, 294, 301, 301, 306, 306, 309, 309, 311, 311, 329, 329, 385, 385, 388, 388, 395, 395, 457, 457, 458, 458, 462, 462], "A": [68, 68, 79, 79, 80, 80, 127, 127, 138, 138, 140, 140, 141, 141, 144, 144, 147, 147, 148, 148, 180, 180, 185, 185, 254, 254, 265, 265, 277, 277, 290, 290, 292, 292, 296, 296, 308, 308, 312, 312, 330, 330, 384, 384, 390, 390, 393, 393, 453, 453, 462, 462, 463, 463], "X": [89, 89, 100, 100, 110, 110, 113, 113, 121, 121, 123, 123, 157, 157, 159, 159, 166, 166, 179, 179, 185, 185, 190, 190, 245, 245, 246, 246, 248, 248, 254, 254, 289, 289, 295, 295, 308, 308, 310, 310, 327, 327, 368, 368, 399, 399, 402, 402, 461, 461, 461, 461, 509, 509], "R": [95, 95, 97, 97, 105, 105, 114, 114, 120, 120, 148, 148, 152, 152, 156, 156, 171, 171, 171, 171, 181, 181, 185, 185, 229, 229, 232, 232, 268, 268, 273, 273, 280, 280, 291, 291, 307, 307, 317, 317, 326, 326, 380, 380, 383, 383, 409, 409, 440, 440, 494, 494, 494, 494]}, "dispersion_cm-1": {"(ζ, 0, 0)": {"ζ = 0": [0, 0, 0, 59, 89, 90, 98, 98, 116, 120, 130, 132, 137, 157, 157, 165, 187, 188, 196, 201, 203, 204, 208, 208, 210, 214, 230, 250, 250, 250, 264, 264, 283, 283, 295, 297, 297, 329, 340, 340, 346, 357, 365, 386, 386, 389, 389, 397, 444, 449, 466, 468, 494, 518], "ζ = 1/4*": [48, 71, 79, 90, 91, 92, 106, 109, 118, 118, 123, 134, 144, 151, 161, 164, 169, 169, 188, 188, 196, 197, 197, 213, 227, 227, 246, 247, 251, 256, 257, 262, 284, 289, 293, 295, 301, 316, 319, 320, 331, 340, 353, 386, 389, 392, 411, 420, 440, 451, 465, 467, 499, 516], "ζ = 1/2": [89, 89, 100, 100, 110, 110, 113, 113, 121, 121, 123, 123, 157, 157, 159, 159, 166, 166, 179, 179, 185, 185, 190, 190, 245, 245, 246, 246, 248, 248, 254, 254, 289, 289, 295, 295, 308, 308, 310, 310, 327, 327, 368, 368, 399, 399, 402, 402, 461, 461, 461, 461, 509, 509]}, "(ζ, ζ, 0)": {"ζ = 0": [0, 0, 0, 59, 89, 90, 98, 98, 116, 120, 130, 132, 137, 157, 157, 165, 187, 188, 196, 201, 203, 204, 208, 208, 210, 214, 230, 250, 250, 250, 264, 264, 283, 283, 295, 297, 297, 329, 340, 340, 346, 357, 365, 386, 386, 389, 389, 397, 444, 449, 466, 468, 494, 518], "ζ = 1/4*": [45, 65, 79, 94, 96, 108, 108, 112, 124, 129, 132, 134, 143, 144, 151, 157, 159, 164, 171, 182, 183, 190, 216, 223, 227, 232, 245, 246, 251, 252, 255, 288, 290, 292, 292, 297, 299, 301, 313, 331, 331, 342, 361, 386, 389, 396, 407, 408, 442, 445, 471, 471, 483, 507], "ζ = 1/2": [64, 64, 76, 76, 95, 95, 96, 96, 127, 127, 132, 132, 141, 141, 142, 142, 144, 144, 162, 162, 209, 209, 220, 220, 237, 237, 243, 243, 253, 253, 294, 294, 301, 301, 306, 306, 309, 309, 311, 311, 329, 329, 385, 385, 388, 388, 395, 395, 457, 457, 458, 458, 462, 462]}, "(0, 0, ζ)": {"ζ = 0": [0, 0, 0, 59, 89, 89, 98, 98, 116, 120, 130, 132, 132, 157, 157, 165, 165, 187, 188, 196, 201, 204, 204, 208, 208, 214, 232, 250, 250, 250, 264, 264, 283, 283, 297, 297, 329, 335, 340, 346, 357, 365, 386, 386, 389, 389, 397, 397, 444, 449, 463, 468, 470, 494], "ζ = 1/4*": [23, 23, 54, 64, 70, 70, 98, 113, 113, 136, 136, 138, 141, 154, 158, 158, 164, 164, 173, 183, 183, 199, 205, 213, 227, 227, 235, 251, 251, 262, 262, 264, 278, 278, 299, 299, 330, 338, 339, 347, 354, 360, 384, 384, 390, 390, 396, 396, 441, 455, 458, 468, 478, 492], "ζ = 1/2": [46, 46, 48, 48, 79, 79, 106, 106, 119, 119, 145, 145, 157, 157, 160, 160, 162, 162, 169, 169, 170, 170, 208, 208, 244, 244, 244, 244, 259, 259, 262, 262, 273, 273, 301, 301, 336, 336, 346, 346, 352, 352, 384, 384, 392, 392, 395, 395, 445, 445, 466, 466, 486, 486]}}, "density_of_states": {"bin_width_cm-1": 40, "percent_of_modes": [0, 3, 12, 14, 12, 5, 12, 14, 5, 9, 3, 7, 4]}, "mean_frequency_cm-1": 251, "mean_frequency_by_element_cm-1": {"Mn": 201, "Fe": 214, "F": 272}, "debye_temperature_of_the_mean_frequency_K": 482, "widest_gap_cm-1": 0, "zero_point_energy_meV_per_atom": 46.7, "vibrational_free_energy_meV_per_atom": {"50 K": 46, "100 K": 44, "200 K": 32, "298 K": 10, "600 K": -97, "1000 K": -296}, "vibrational_entropy_J_per_K_mol_atoms": {"50 K": 1.7, "100 K": 6.7, "200 K": 17.1, "298 K": 25.3, "600 K": 41.4, "1000 K": 53.9}, "isochoric_heat_capacity_J_per_K_mol_atoms": {"50 K": 4.1, "100 K": 11.0, "200 K": 18.8, "298 K": 21.7, "600 K": 24.0, "1000 K": 24.6}, "isochoric_specific_heat_at_298_K_J_per_g_K": 0.696, "mean_on_site_force_constant_N_per_m": {"Mn": 164, "Fe": 187, "F": 100}, "rms_displacement_along_one_axis_at_298_K_Å": {"Mn": 0.091, "Fe": 0.086, "F": 0.116}, "rms_displacement_along_one_axis_at_0_K_Å": {"Mn": 0.045, "Fe": 0.043, "F": 0.066}, "rms_displacement_by_axis_at_298_K_Å": {"Mn": {"c": 0.084, "perpendicular to c": 0.094}, "Fe": {"c": 0.08, "perpendicular to c": 0.089}, "F": {"c": 0.099, "perpendicular to c": 0.124}}}, "structure": {"cell": {"a": 4.768, "c": 9.95}, "sites": [["Mn", "2a", 0, 0, 0], ["Fe", "4e", 0, 0, 0.3334], ["F", "4f", 0.3071, 0.3071, 0], ["F", "8j", 0.2986, 0.2986, 0.3322]], "relaxed_in": "r²SCAN+U (U = 1.7 eV on Mn and 2.5 eV on Fe)", "starting_structure": "a calculated one from the Alexandria database"}, "ground_state": {"method": "r²SCAN+U", "program": "dft", "energy_above_hull_meV_per_atom": 2, "magnetic_order": "antiferromagnetic"}, "notes_on_the_results": {"notes": ["The zone's boundary is listed only where a wave doubles the cell. The softest mode there has 39% of its kinetic energy on Fe, 36% on F and 25% on Mn, and moves the atoms mostly perpendicular to c. Mn moves furthest.", "The spectrum has no gap wider than 6 cm⁻¹.", "The forces are those of its calculated antiferromagnetic order at 0 K."]}, "run_times": {"this_property": ["r²SCAN+U single point (18 atoms, 64 k-points, spin-polarised): 32 s on 4 vCPUs (AMD EPYC).", "r²SCAN+U single point, 41 runs (spin-polarised): from 25 s (18 atoms, 64 k-points) to 3.0 min (36 atoms, 32 k-points) on 16 vCPUs, summing to 38 min.", "PBEsol+U single point, 5 runs (18 atoms, spin-polarised): from 11 s (32 k-points, light settings) to 29 s (192 k-points) on 4 vCPUs (AMD EPYC), summing to 79 s.", "PBEsol+U search for the lowest filling of the orbitals, 2 runs (18 atoms, 18 k-points, spin-polarised, light settings): 11 to 33 s each on 4 vCPUs (AMD EPYC).", "PBEsol+U relaxation (18 atoms, 75 k-points, spin-polarised, 5 steps): 11 s on 16 vCPUs (AMD EPYC).", "PBEsol+U single point with band energies, 2 runs (18 atoms, 192 k-points, spin-polarised): 13 s (bands at 22 k-points) and 14 s (bands at 67 k-points) on 16 vCPUs (AMD EPYC).", "PBEsol+U DFPT permittivity and Born charges with their ground state (18 atoms, 64 k-points, 64-point k-mesh for the field's response in a reduced basis, spin-polarised): 2.9 min on 16 vCPUs (AMD EPYC).", "phonopy, phonon spectrum and thermal properties from given force constants (18 atoms): 4 s on 4 vCPUs (AMD EPYC).", "phonopy, phonon density of states from given force constants (18 atoms): 2 s on 4 vCPUs (AMD EPYC).", "phonopy, phonon dispersion from given force constants (18 atoms): 2 s on 4 vCPUs (AMD EPYC).", "Together these used 11 vCPU-hours."]}}